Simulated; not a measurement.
{"formula": "Cs3ThNp2Se6", "space_group": "C2/m", "property": "relaxed structure and formation energy", "method": {"name": "r²SCAN+rVV10", "program": "dft", "known_error": "On compounds of Pa to Cm in our tests, with or without rVV10, it missed over 50 measured formation enthalpies by 0.07 to 0.08 eV per atom and 147 volumes by 2.2% on average."}, "notes": ["A learned potential took the relaxation's first steps, and DFT finished it. No distortion of lower symmetry was looked for, except any that an order of spins or orbitals brings, so the crystal may be unstable against one.", "The values with spin–orbit coupling rest on a further run, with no atom moved and the spins started along c. All the others leave it out. With Pa to Cm we haven't tested the coupling's effect on the formation energy against measurement, and it can differ much between functionals and between programs.", "The hull is built from a list of measured and predicted phases of these elements, in the same method. Most of those were relaxed by a learned potential and then loosely by DFT, which in a few left the potential's cell as it was.", "In our tests the cohesive energies of Th to Cm missed by up to 1 eV per atom.", "The states at the Fermi level are averaged over about 0.1 eV.", "A label such as Cs1 counts that element's sites, in the structure's order.", "The formation energy is relative to bcc Cs, fcc Th, α-Np and trigonal Se.", "Our list of phases has no other structure of this formula, so none was compared.", "A partly filled 5f shell has several states in r²SCAN, and a calculation can end in one that is up to 0.1 eV per atom above the lowest, with another gap and another ranking of the magnetic orders. In our tests, r²SCAN's volumes for metals with moments on uranium, plutonium or americium ran from 6% too small to 15% too large.", "The moments on neptunium are the spins alone, without the orbital moment, which opposes the spin and is usually as large or larger. The real moments on neptunium, and their order, may be quite different, and in many such metals they vanish.", "Thorium and neptunium have no stable isotopes, so this crystal is radioactive.", "r²SCAN+rVV10 can give a metal moments that are too large, or that the real one lacks, and can choose the wrong order."], "caution": "Some of these results are doubtful; see the notes after them.", "values": {"formation_energy_eV_per_atom": -1.801, "energy_above_hull_meV_per_atom": 4, "cohesive_energy_eV_per_atom": 4.69, "band_gap_eV": 0.0, "states_at_fermi_level_per_eV_per_atom": 0.33, "unenhanced_sommerfeld_coefficient_mJ_per_K2_per_mol_of_atoms": 0.77, "density_g_per_cm3": 6.51, "volume_Å3_per_atom": 33.57, "magnetic_order": "ferromagnetic", "kind_of_order_is_decided_in_this_method": false, "net_moment_μB_per_formula_unit": 8.65, "formation_energy_with_spin_orbit_eV_per_atom": -1.765, "band_gap_with_spin_orbit_eV": 0.0, "states_at_fermi_level_with_spin_orbit_per_eV_per_atom": 0.36, "dimensions_of_bonding": 3, "is_polar": false, "nearest_neighbours_Å": {"Th–Se": 2.94, "Np–Se": 2.97, "Cs–Se": 3.57}, "neighbours": {"Cs1": "6 Se (4 at 3.57 and 2 at 3.59 Å)", "Cs2": "6 Se (4 at 3.57 and 2 at 3.59 Å)", "Th": "6 Se at 2.94 Å [ThSe₆ octahedron, angles 87 to 93°]", "Np": "6 Se at 2.97 Å [NpSe₆ octahedron, angles 86 to 94°]", "Se1": "1 Th at 2.94 Å, 2 Np at 2.97 Å and 3 Cs (2 at 3.57 and 1 at 3.59 Å)", "Se2": "1 Th at 2.94 Å, 2 Np at 2.97 Å and 3 Cs (2 at 3.57 and 1 at 3.59 Å)"}, "lowest_mixture_of_other_formulas": [{"formula": "CsNpSe2", "space_group": "P6_3/mmc", "share_of_atoms": 0.667, "formation_energy_eV_per_atom": -1.803, "structure_is_from": "Alexandria"}, {"formula": "Cs2ThSe3", "space_group": "C2/m", "share_of_atoms": 0.2, "formation_energy_eV_per_atom": -1.822, "structure_is_from": "Alexandria"}, {"formula": "CsTh3Se4", "space_group": "P6_3/mmc", "share_of_atoms": 0.133, "formation_energy_eV_per_atom": -1.79, "structure_is_by_analogy": true}], "energy_above_that_mixture_meV_per_atom": 4}, "structure": {"cell": {"a": 7.464, "b": 12.925, "c": 8.715, "beta": 106.58}, "sites": [["Cs", "2a", 0, 0, 0], ["Cs", "4g", 0, 0.3323, 0], ["Th", "2d", 0, 0.5, 0.5], ["Np", "4h", 0, 0.1665, 0.5], ["Se", "4i", 0.2339, 0, 0.6926], ["Se", "8j", 0.2291, 0.3348, 0.6921]], "relaxed_in": "r²SCAN+rVV10", "before_relaxation": {"source": "a calculated one from the Alexandria database", "space_group": "C2/m", "cell": {"a": 7.514, "b": 13.014, "c": 8.788, "beta": 106.56}, "sites": [["Cs", "2a", 0, 0, 0], ["Cs", "4g", 0, 0.3331, 0], ["Th", "2d", 0, 0.5, 0.5], ["Np", "4h", 0, 0.1667, 0.5], ["Se", "4i", 0.2301, 0, 0.6886], ["Se", "8j", 0.2292, 0.3337, 0.6886]]}}, "notes_on_the_results": {"notes": ["Through its 6 Se, Th shares edges with 6 Np. Through its 6 Se, Np shares edges with 3 Th and 3 Np. That count leaves out Cs.", "The magnetic order is undecided, since the lowest states are too close to rank with confidence.", "Its Fermi level lies about 0.6 eV above a gap of about 0.7 eV, with 1 electron between them for every 12 atoms. DFT can miss strong correlation in the 5f bands of neptunium, so the real states at the Fermi level may be quite different."]}, "run_times": {"relaxation_and_ground_state": ["The learned potential PET-OMat, first guess at the structure, which DFT may not use (12 atoms): 8 s on 4 vCPUs (AMD EPYC).", "r²SCAN+rVV10 single point (12 atoms, 3×3×3 k-mesh, spin-polarised): 3.1 min on 4 vCPUs (Intel Xeon).", "r²SCAN+rVV10 single point, 19 runs (spin-polarised): from 28 s (12 atoms, 96 k-points, light settings) to 6.9 min (48 atoms, 24 k-points, light settings) on 16 vCPUs, summing to 45 min.", "r²SCAN+rVV10 single point (24 atoms, 144 k-points, spin-polarised): 95 min on 32 vCPUs (Intel Xeon).", "r²SCAN+rVV10 relaxation (12 atoms, 100 k-points, spin-polarised, 5 steps): 4.4 min on 16 vCPUs (Intel Xeon).", "r²SCAN+rVV10 relaxation (24 atoms, 60 k-points, spin-polarised, 4 steps): 48 min on 32 vCPUs (Intel Xeon).", "r²SCAN+rVV10 relaxation, with its SCF unconverged, 3 runs (spin-polarised): from 11 min (24 atoms, 60 k-points) to 2.1 h (48 atoms, 36 k-points) on 16 vCPUs, summing to 2.8 h.", "r²SCAN+rVV10 relaxation, out of memory (48 atoms, 36 k-points, spin-polarised): 8 s on 32 vCPUs (Intel Xeon).", "r²SCAN+rVV10 single point, with its SCF unconverged (24 atoms, 144 k-points, spin-polarised): 32 min on 16 vCPUs (Intel Xeon).", "r²SCAN+rVV10 single point, with its SCF unconverged, 2 runs (48 atoms, 72 k-points, spin-polarised): 51 min to 2.1 h each on 32 vCPUs (Intel Xeon).", "r²SCAN+rVV10 single point, out of memory (48 atoms, 72 k-points, spin-polarised): 4 s on 32 vCPUs (Intel Xeon).", "r²SCAN+rVV10 single point with band energies, 3 runs (12 atoms, 288 k-points, spin-polarised): from 1.9 min (bands at 72 k-points) to 5.9 min (bands at 78 k-points) on 16 vCPUs (Intel Xeon), summing to 12 min.", "r²SCAN+rVV10 single point with density of states (12 atoms, 48 k-points, 384-point k-mesh for the density of states, spin-polarised): 93 s on 16 vCPUs (Intel Xeon).", "r²SCAN+rVV10+SOC single point with density of states (12 atoms, 48 k-points, 384-point k-mesh for the density of states): 8.7 min on 16 vCPUs (Intel Xeon).", "Together these used 242 vCPU-hours."]}}